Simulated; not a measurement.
{"formula": "Ti2V3Cr", "space_group": "R-3m", "property": "orbital make-up of the electronic states", "method": {"name": "r²SCAN, with Löwdin's projections of the states", "program": "our DFT code", "known_error": "In our tests on 61 crystals, our DFT code and VASP agreed within 0.05 eV on a centre and 1 point on a share nine times in ten, but another choice of orbitals often changes a share by 10 to 60% of itself, and typically moves a centre by 0.1 eV, or by 0.3 for an early metal's d and 0.7 for a metal's p."}, "notes": ["Our DFT code projects the states on free atoms' orbitals, made orthogonal by Löwdin's method, and our own script averages over energy, so counts and shares are approximate.", "A shell's centre is the mean energy of the middle 80% of its filled states, over all its element's atoms, and its marks are the means around their 10% and 90% points. Its count includes its share of the bonds, so a formally empty shell has one too.", "Energies are from the Fermi level, and states are counted down to −17 eV. A shell may have gaps between its marks, so its centre is a mean and needn't be a level. Weight in a distant band can pull a mark far out, and the centre too.", "Densities of states are of both spins, and are converged to about 5%, except beside narrow peaks and in dips. Those at the Fermi level are averaged over about 0.1 eV, so beside a steep edge they take in its tail.", "The rest of the states lies in shells that aren't named, such as most elements' outer s, or in no orbital, as between the atoms. Most metals' empty p shells aren't projected on, so their neighbours' counts and shares take in part of that weight.", "The remaining notes are on the crystal's structure and ground state.", "r²SCAN puts the magnetic metals Cr, Fe and Co too low in energy beside many of their compounds, so one that has been made can seem unstable, most of all where that element is among its competing phases.", "r²SCAN can give a metal moments that are too large, or that the real one lacks, and can choose the wrong order."], "caution": "The crystal's structure or ground state is in some doubt; see the notes after the results.", "values": {"filled_shells": {"Ti 3d": {"electrons_per_atom": 2.8, "centre_eV": -0.98, "lower_mark_eV": -2.7, "upper_mark_eV": -0.1}, "V 3d": {"electrons_per_atom": 4.0, "centre_eV": -1.31, "lower_mark_eV": -2.8, "upper_mark_eV": -0.3}, "Cr 3d": {"electrons_per_atom": 5.3, "centre_eV": -1.45, "lower_mark_eV": -2.8, "upper_mark_eV": -0.4}}, "states_at_the_fermi_level_per_eV_per_atom": 1.52, "mean_states_per_eV_per_atom_in_ranges_from_the_fermi_level": {"−1.5 to 0 eV": 1.8, "−0.3 to 0 eV": 1.89, "0 to 0.3 eV": 1.08, "0 to 1.5 eV": 0.87}, "shares_at_the_fermi_level_percent": {"Ti 3d": 41, "V 3d": 40, "Cr 3d": 6, "the rest": 13}, "states_at_the_fermi_level_per_eV_per_atom_of_its_element": {"Ti 3d": 1.87, "V 3d": 1.23, "Cr 3d": 0.53}}, "structure": {"cell": {"a": 5.068, "c": 11.903}, "sites": [["Ti", "6c", 0, 0, 0.3742], ["V", "9d", 0.5, 0, 0.5], ["Cr", "3a", 0, 0, 0]], "relaxed_in": "r²SCAN", "starting_structure": "a guess, made by putting other elements into a known structure and scaling its cell"}, "ground_state": {"method": "r²SCAN", "program": "our DFT code", "energy_above_hull_meV_per_atom": 83, "magnetic_order": "ferrimagnetic", "kind_of_order_is_decided_in_this_method": false}, "notes_on_the_results": {"notes": ["Within 1.5 eV of the Fermi level the density of states, per eV and atom and averaged over about 0.1 eV, is highest (2.20) at −0.80 eV. It stays above half of that from −1.48 to +0.13 eV. Within 1.5 eV of the Fermi level it is lowest (0.41) at +0.55 eV.", "The remaining notes are on the crystal's structure and ground state.", "The magnetic order is undecided, since the lowest states are too close to rank with confidence."]}, "run_times": {"this_property": ["Our DFT code, r²SCAN single point with density of states (6 atoms, 9×9×9 k-mesh, 16×16×16 k-mesh for the density of states, spin-polarised): 32 s on 16 vCPUs (AMD EPYC)."]}}